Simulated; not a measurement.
{"formula": "Li2BaSiO4", "space_group": "P6_3cm", "property": "second-order optical susceptibility", "method": {"name": "r²SCAN perturbation theory to third order, for the electrons at low frequency with the ions held", "program": "The DFT code, with our own scripts for the figures over directions", "known_error": "In our tests on 17 crystals with gaps over 1.5 eV in r²SCAN, a main entry was typically 15% from the one measured with infrared light and at worst 3 times it, in NaNO₂, and small entries were far rougher."}, "notes": ["The response has local fields but no excitons, and keeps r²SCAN's own gap, which is about 5.3 eV on its k-mesh, though a mesh can miss the band edges.", "d is half of χ⁽²⁾, in Voigt's notation with x along a and z along c. Symmetry, and Kleinman's at low frequency, gives the entries that aren't listed, and all change sign in the inverted crystal.", "A powder's d is Kurtz and Perry's root mean square over orientations, which ignores phase matching. The largest d is a size, without its sign.", "Miller's ratio is the powder's d over the cube of the mean linear susceptibility.", "The remaining notes are on the crystal's structure and ground state.", "The gap in r²SCAN is typically 20 to 30% too narrow, by our tests."], "structure": {"cell": {"a": 8.101, "c": 10.581}, "sites": [["Li", "6c", 0.2262, 0, 0], ["Li", "6c", 0.2671, 0, 0.3615], ["Ba", "6c", 0.4265, 0, 0.6486], ["Si", "2a", 0, 0, 0.2327], ["Si", "4b", "1/3", "2/3", 0.4022], ["O", "2a", 0, 0, 0.391], ["O", "4b", "1/3", "2/3", 0.2481], ["O", "6c", 0.1926, 0, 0.1859], ["O", "12d", 0.2241, 0.4462, 0.9529]], "relaxed_in": "r²SCAN", "starting_structure": "a measured one from the Crystallography Open Database"}, "values": {"powder_d_pm_per_V": 0.87, "largest_d_with_pump_and_harmonic_polarised_alike_pm_per_V": 2.04, "light_polarised_for_that_d": "along c", "d_pm_per_V": {"d33": -2.04, "d31": 0.52}, "refractive_indices_for_light_polarised": {"across c": 1.706, "along c": 1.71}, "miller_ratio_pm_per_V": 0.123}, "ground_state": {"method": "r²SCAN", "program": "dft", "energy_above_hull_meV_per_atom": 0, "magnetic_order": "none"}, "run_times": {"this_property": ["r²SCAN DFPT Raman tensors and χ⁽²⁾ with their ground state (48 atoms, 2×2×2 k-mesh, 18-point k-mesh for the density and further k-points of its own for the field's response): 2.1 min on 16 vCPUs (AMD EPYC)."]}}